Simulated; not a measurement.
{"formula": "AgCu3Se3", "space_group": "R-3", "property": "relaxed structure and formation energy", "method": {"name": "r²SCAN", "program": "dft", "known_error": "On compounds other than oxides and halides in our tests, it missed measured formation enthalpies by 0.06 eV per atom and volumes by 1.6% on average. Its competing phases and elements may have used any of our builds. Put on one zero, their energies agreed within 0.13 meV per atom in nine of ten, but about one magnetic run in fifty ended in another state."}, "notes": ["A learned potential took the relaxation's first steps, and DFT finished it. No distortion of lower symmetry was looked for, except any that an order of spins or orbitals brings, so the crystal may be unstable against one.", "The hull is built from a list of measured and predicted phases of these elements, in the same method. Most of those were relaxed by a learned potential and then loosely by DFT, which in a few left the potential's cell as it was.", "In our tests the cohesive energies of 22 transition metals missed by 0.4 eV per atom on average, and a compound carries its elements' errors in proportion.", "The states at the Fermi level are averaged over about 0.1 eV.", "The formation energy is relative to fcc Ag, fcc Cu and trigonal Se.", "Our list of phases has no other structure of this formula, so none was compared."], "values": {"formation_energy_eV_per_atom": -0.148, "energy_above_hull_meV_per_atom": 36, "cohesive_energy_eV_per_atom": 3.31, "band_gap_eV": 0.0, "states_at_fermi_level_per_eV_per_atom": 0.65, "unenhanced_sommerfeld_coefficient_mJ_per_K2_per_mol_of_atoms": 1.53, "density_g_per_cm3": 6.66, "volume_Å3_per_atom": 19.07, "magnetic_order": "none", "dimensions_of_bonding": 3, "is_polar": false, "nearest_neighbours_Å": {"Cu–Se": 2.43, "Ag–Se": 2.83}, "neighbours": {"Ag": "6 Se at 2.83 Å [AgSe₆ octahedron, angles 86 to 94°]", "Cu": "4 Se (1 at 2.43, 1 at 2.44 and 2 at 2.45 Å) and 3 Cu (2 at 2.63 and 1 at 2.70 Å) [CuSe₄ tetrahedron, angles 102 to 115°]", "Se": "4 Cu (1 at 2.43, 1 at 2.44 and 2 at 2.45 Å) and 2 Ag at 2.83 Å"}, "shortest_distances_of_other_pairs_Å": {"Ag–Cu": 3.49, "Ag–Ag": 3.86}, "lowest_mixture_of_other_formulas": [{"formula": "CuSe", "space_group": "P-3m1", "share_of_atoms": 0.429, "formation_energy_eV_per_atom": -0.203, "structure_is_from": "our own calculations"}, {"formula": "Cu3Se2", "space_group": "P-42_1m", "share_of_atoms": 0.357, "formation_energy_eV_per_atom": -0.191, "structure_is_from": "the Materials Project"}, {"formula": "Ag2Se", "space_group": "P2_12_12_1", "share_of_atoms": 0.214, "formation_energy_eV_per_atom": -0.132, "structure_is_from": "the Materials Project"}], "energy_above_that_mixture_meV_per_atom": 36}, "structure": {"cell": {"a": 6.693, "c": 20.649}, "sites": [["Ag", "6c", 0, 0, 0.166], ["Cu", "18f", 0.0013, 0.34, 0.6317], ["Se", "18f", 0.0025, 0.3379, 0.0831]], "relaxed_in": "r²SCAN", "before_relaxation": {"source": "a calculated one from the Alexandria database", "space_group": "R-3", "cell": {"a": 6.747, "c": 20.918}, "sites": [["Ag", "6c", 0, 0, 0.1665], ["Cu", "18f", 0.0004, 0.3383, 0.6321], ["Se", "18f", 0.001, 0.3359, 0.0833]]}}, "notes_on_the_results": {"notes": ["Through its 6 Se, Ag shares edges with 3 Ag and 6 Cu, and corners with 12 Cu. Through its 4 Se, Cu shares edges with 2 Ag and 3 Cu, and corners with 4 Ag and 6 Cu (Cu–Se–Cu 103 to 107°).", "The relaxed crystal is itself among the listed phases, one from Alexandria.", "No lower state came from starting with parallel or opposed spins."]}, "run_times": {"relaxation_and_ground_state": ["The learned potential PET-MAD, first guess at the structure, which DFT may not use (14 atoms): 15 s on 4 vCPUs (AMD EPYC).", "r²SCAN single point, 12 runs: from 17 s (14 atoms, 50 k-points, spin-polarised) to 4.1 min (14 atoms, 162 k-points, spin-polarised, light settings) on 4 vCPUs, summing to 15 min.", "r²SCAN relaxation (14 atoms, 196 k-points, 4 steps): 37 s on 4 vCPUs (Intel Xeon 6975P-C).", "r²SCAN single point with band energies (14 atoms, 196 k-points, bands at 138 k-points): 33 s on 4 vCPUs (Intel Xeon 6975P-C).", "Together these used 65 vCPU-minutes."]}}